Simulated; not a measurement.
{"formula": "Ag2O", "space_group": "Pn-3m", "property": "self-trapping of a carrier as a small polaron", "of": {"carrier": "hole"}, "method": {"name": "r²SCAN supercell at one k-point, searched from several distortions in PBEsol, with the carrier's self-interaction avoided by taking its energy from an orbital of the distorted, neutral cell and its forces from a run with a twentieth of it", "program": "VASP 6.6.1, with our DFT code for the permittivities", "known_error": "In 34 cases in oxides and halides, of which only three were free holes, it agreed with measurement on whether a carrier traps itself."}, "notes": ["The supercell has 48 atoms, and its images lie 9.5 Å apart. In that cell, at one mean-value k-point, away from Γ, VASP relaxed three starting distortions with PBEsol, in which none bound the hole, and then the likeliest of them with r²SCAN. In r²SCAN, at that k-point, the undistorted cell's highest filled orbital is 73% on Ag and 27% on O, counting only what lies within spheres about the atoms.", "A starting distortion around a single atom was calculated for Ag and O.", "The remaining notes are on the crystal's structure and ground state.", "r²SCAN puts Cu's and Ag's filled d levels too high, so such a compound's gap is typically 0.8 to 1.5 eV too narrow, and can close."], "structure": {"origin_choice": 2, "cell": {"a": 4.757}, "sites": [["Ag", "4b", 0, 0, 0], ["O", "2a", 0.25, 0.25, 0.25]], "relaxed_in": "r²SCAN", "starting_structure": "a measured one from the Crystallography Open Database"}, "values": {"trapping_energy_eV": 0.0}, "ground_state": {"method": "r²SCAN", "program": "our DFT code", "energy_above_hull_meV_per_atom": 0, "magnetic_order": "none"}, "notes_on_the_results": {"notes": ["No self-trapped hole was found. From the likeliest starting structure it spread too far to count as localised in both functionals, even when the forces that it exerts on the atoms were artificially increased. So the trapping energy is given as 0. A large polaron, wider than the cell, isn't ruled out."]}, "run_times": {"this_property": ["Our DFT code, r²SCAN single point (6 atoms, 5×5×5 k-mesh): 7 s on 4 vCPUs (Intel Xeon).", "Our DFT code, r²SCAN DFPT permittivity and Born charges with their ground state (6 atoms, 5×5×5 k-mesh): 2.3 min on 4 vCPUs (Intel Xeon).", "Our DFT code, r²SCAN DFPT Γ-point phonons with their ground state (6 atoms, 5×5×5 k-mesh): 10 min on 4 vCPUs (Intel Xeon)."]}}